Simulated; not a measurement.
{"material": "amorphous Al₆₁Zr₂₅Ti₁₄ oxide", "nominal_atomic_percent": {"Al": 22.63, "O": 62.89, "Ti": 5.19, "Zr": 9.28}, "how_its_cells_were_made": "The learned potential PET-MAD-S 1.6 cooled 6 melts of about 97 atoms (starting temperature 3500 to 3800 K) at 76 to 84 K/ps, with its pressure corrected to DFT's, to 45% of their starting temperature, and then to 300 K in a few ps. VASP, in r²SCAN+rVV10 without spin, then relaxed each glass's atoms and volume at 0 K. Springs kept the hot anions from pairing. So fast a quench leaves more disorder than a real glass has, and the composition may really crystallise or unmix.", "cell": "Number 6 of 6. One cell's values scatter about the glass's.", "atoms_in_the_cell": {"Al": 22, "O": 61, "Ti": 5, "Zr": 9}, "structure": {"method": "A learned potential's quench, last relaxed in r²SCAN+rVV10 by our DFT code.", "cubic_cell_side_angstrom": 10.6, "positions_angstrom": {"Al": [[6.62, 4.27, 10.2], [3.43, 1.47, 9.75], [8.43, 0.18, 6.99], [7.66, 5.45, 3.95], [1.13, 7.06, 3.25], [8.27, 6.98, 9.8], [5.91, 8.25, 4.13], [4.8, 6.57, 6.68], [5.29, 9.91, 1.07], [9.46, 4.35, 8.69], [9.57, 2.86, 0.73], [6.29, 3.78, 7.5], [2.62, 9.81, 0.42], [10.4, 2.85, 6.29], [3.63, 7.62, 2.29], [9.7, 8.9, 8.34], [3.6, 4.21, 9.05], [4.47, 7.21, 10.03], [8.95, 1.87, 4.36], [2.56, 2.36, 6.93], [10.2, 8.59, 0.99], [9.58, 5.79, 1.21]], "O": [[1.09, 6.74, 7.6], [4.8, 9.88, 4.73], [5.87, 7.67, 5.89], [2.42, 6.37, 2.25], [10.58, 4.29, 1.23], [9.36, 5.58, 9.96], [1.3, 3.15, 5.2], [3.3, 9.57, 6.74], [9.64, 0.27, 3.87], [2.11, 3.72, 2.62], [3.08, 3.11, 10.34], [3.36, 5.62, 10.06], [5.35, 4.01, 1.05], [7.71, 4.09, 8.48], [9.11, 1.57, 6.19], [7.52, 9.0, 4.5], [9.44, 3.5, 4.84], [7.33, 1.53, 3.8], [8.94, 5.18, 2.79], [5.76, 8.46, 0.03], [4.44, 7.13, 8.28], [10.32, 1.22, 0.6], [8.21, 7.61, 8.18], [2.77, 4.07, 7.51], [4.27, 0.28, 0.04], [6.64, 6.07, 10.22], [4.5, 2.57, 3.25], [8.29, 7.15, 1.04], [9.15, 9.76, 1.73], [6.65, 6.71, 3.21], [7.75, 3.28, 0.71], [3.72, 1.5, 8.02], [3.51, 4.51, 4.89], [0.81, 9.48, 8.32], [0.74, 5.81, 4.43], [4.65, 6.6, 1.26], [8.33, 6.12, 5.4], [4.28, 7.57, 3.88], [1.95, 0.55, 9.99], [10.45, 4.39, 7.21], [9.73, 8.23, 9.97], [2.96, 8.35, 9.99], [9.29, 9.26, 6.58], [9.69, 2.34, 2.61], [5.86, 2.48, 6.38], [5.56, 5.0, 6.45], [6.17, 8.92, 2.38], [3.53, 1.88, 5.5], [6.51, 4.08, 3.88], [10.59, 7.14, 1.92], [0.93, 1.87, 7.41], [9.07, 0.04, 8.65], [1.7, 1.09, 3.11], [6.38, 0.68, 1.61], [6.71, 10.49, 6.95], [1.79, 8.48, 4.05], [5.32, 3.81, 8.98], [3.68, 9.27, 1.77], [1.03, 9.61, 1.3], [9.96, 2.89, 9.51], [3.12, 7.0, 6.11]], "Ti": [[6.51, 7.22, 1.4], [3.28, 8.67, 5.04], [0.08, 0.48, 2.29], [5.0, 3.61, 5.0], [2.65, 2.43, 3.83]], "Zr": [[6.34, 2.63, 2.27], [7.72, 10.27, 2.98], [3.42, 4.68, 1.28], [7.9, 7.8, 6.19], [2.36, 8.22, 8.04], [0.19, 0.99, 9.15], [1.6, 5.37, 6.27], [0.07, 4.1, 3.32], [4.92, 0.45, 6.44]]}}, "density": {"method": "The volume that VASP's r²SCAN+rVV10 gave after the learned potential's quench.", "known_error": "It was 4% from the measured density (root mean square) in 45 oxide glasses and dense films.", "g_per_cm3": 3.67}, "thermal_conductivity": {"method": "Calculated by the harmonic theory of Allen and Feldman, in r²SCAN+rVV10 without spin, by our plane-wave PAW DFT code. That relaxed the cell's atoms again at its volume, to 0.003 eV/Å, and found its force constants by perturbation theory, at 500 eV and Γ. They were interpolated to 4×4×4 wavevectors, with the long-ranged forces of the Born charges. A mode's diffusivity sums its couplings to the others by the heat flux, and we gave that sum's delta function a Gaussian's standard deviation of 1.4 meV, which is four spacings of the lower half of the modes. The modes have Bose–Einstein statistics, and the structure is frozen at every temperature. Anharmonicity, the long free paths of sound waves, any electrons' heat and a film's interfaces are left out.", "known_error": "It usually reads low, and it failed its check on films. For about 55 bulk oxide glasses at room temperature, it gave a median 0.8 of the measured value, and 0.65 to 1.1 for eight in ten. About a quarter of those were measured as diffusivities, which we multiplied by our own heat capacities. For 19 oxide and nitride films the median was 0.8 too, but that range was 0.5 to 1.6, and it predicted the changes between one laboratory's films no better than assuming none. In–Zn and In–Ga–Zn oxides read 0.45 to 0.75, and no oxide of Hf or Zr could be checked. Other temperatures are nearly unchecked, and the cold values can be much lower still, as Si₃N₄'s was at 100 K.", "at_300_k_w_per_m_k": 1.05, "along_x_y_and_z_at_300_k_w_per_m_k": [1.01, 1.01, 1.13], "by_temperature_w_per_m_k": {"100 K": 0.448, "150 K": 0.668, "200 K": 0.835, "250 K": 0.958, "300 K": 1.05, "400 K": 1.17, "500 K": 1.23, "600 K": 1.27}}, "dielectric_response": {"method": "Perturbation theory in r²SCAN+rVV10 by our DFT code, on a shifted 2×2×2 mesh, with the ions' part from the harmonic modes at Γ. One soft mode can dominate that part in a cell.", "known_error": "These weren't themselves checked against measurements. In 356 oxide cells both constants were a median 2% above those of a method in VASP, whose static constant erred by about 25% against measured oxides. That one was 1.6 to 1.8 times too high for five of nine films with much La or Zr, and only 0.4 to 0.6 of the four highest measured constants, those of Nb₂O₅, SrTa₂O₆, LaLuO₃ and a bismuth borate.", "electronic_dielectric_constant": 3.43, "static_dielectric_constant": 11.7, "mean_born_charges_e": {"Al": 2.86, "O": -2.08, "Ti": 4.22, "Zr": 4.75}}, "run_times": ["r²SCAN+rVV10 relaxation, perturbation theory with a field and Allen–Feldman sums in our DFT code (97 atoms): 473 s on 16 vCPUs (AMD EPYC)."]}